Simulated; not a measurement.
{"formula": "AlGeSe", "space_group": "R-3m", "property": "dielectric response", "method": {"name": "r²SCAN perturbation theory for the field, and r²SCAN+rVV10 finite displacements for the vibrations, at 0 K", "program": "dft", "known_error": "In our tests against measurements, in r²SCAN, electronic permittivities of main-group and closed-shell compounds were typically 4% too high (65 crystals), and static ones under 20 were 4% off (85, mostly measured at room temperature)."}, "notes": ["In our tests on crystals that have gaps under 1.5 eV and no Pb or Bi, the electronic permittivity was up to 40% off.", "The indices and the reflectance, at normal incidence, hold well below the gap and above the vibrations, and the polarisability is by Clausius and Mossotti's relation. A single permittivity is a mean over directions, and the single index and the reflectance follow from the mean electronic permittivity. The principal indices are listed lowest first, and the birefringence is their spread.", "Tensors have x along a and y in the plane of a and b, and a Born tensor is that of the atom at its site's listed position, with a row for each direction of the field.", "The listed frequencies are harmonic, at Γ and transverse, with each degenerate set given once. Stability away from Γ wasn't calculated."], "caution": "Some of these results are doubtful; see the notes after them.", "structure": {"cell": {"a": 3.859, "c": 33.795}, "sites": [["Al", "6c", 0, 0, 0.2522], ["Ge", "6c", 0, 0, 0.18], ["Se", "6c", 0, 0, 0.3827]], "relaxed_in": "r²SCAN+rVV10", "starting_structure": "a calculated one, made by putting other elements into a structure from the Materials Project or the Crystallography Open Database and relaxing it with the learned potential PET-OMat"}, "values": {"static_permittivity": 9.2, "electronic_permittivity": 7.56, "ionic_permittivity": 1.64, "refractive_index": 2.75, "principal_refractive_indices": [2.458, 2.885, 2.885], "birefringence": 0.427, "reflectance_below_the_gap": 0.218, "electronic_polarisability_Å3_per_formula_unit": 11.9, "static_permittivity_tensor": [[10.5, 0, 0], [0, 10.5, 0], [0, 0, 6.58]], "electronic_permittivity_tensor": [[8.32, 0, 0], [0, 8.32, 0], [0, 0, 6.04]], "born_charges_e": [{"site": "Al", "mean": 2.05, "tensor": [[2.31, 0, 0], [0, 2.31, 0], [0, 0, 1.52]]}, {"site": "Ge", "mean": -0.17, "tensor": [[-0.03, 0, 0], [0, -0.03, 0], [0, 0, -0.43]]}, {"site": "Se", "mean": -1.88, "tensor": [[-2.28, 0, 0], [0, -2.28, 0], [0, 0, -1.09]]}], "infrared_active_frequencies_cm-1": [65, 161, 286, 402], "permittivity_that_each_adds": [0.01, 0.04, 1.45, 0.14], "other_optical_frequencies_cm-1": [56, 105, 257, 288, 298, 417], "highest_polar_longitudinal_frequency_cm-1": 416}, "ground_state": {"method": "r²SCAN+rVV10", "program": "dft", "energy_above_hull_meV_per_atom": 12, "magnetic_order": "none"}, "notes_on_the_results": {"notes": ["The least direct gap is only 1.21 eV in r²SCAN+rVV10, whose gaps are usually too narrow, so the electronic permittivity and the figures that grow with it may be too large. In our tests r²SCAN's ε∞ was 7% above measurement in GaAs, but 29% in Cu₂O, whose band edge has d states.", "Of the 1.64 that the ions add to the mean permittivity, 1.45 comes from the vibration at 286 cm⁻¹ (kinetic energy 76% Al and 24% Se) and 0.14 from that at 402 cm⁻¹ (85% Al). The polar vibrations' mean frequency, weighted by what each adds and taken over inverse squares, is 293 cm⁻¹. That leaves out those under 286 cm⁻¹, which together add only 0.05.", "The lowest optical vibration's kinetic energy is 77% Se and 23% Al, and the highest one's 80% Al and 14% Ge.", "The structure's symmetry forbids piezoelectricity.", "The remaining notes are on the crystal's structure and ground state.", "At its size, the gap in r²SCAN+rVV10 is typically 20 to 40% too narrow, by our tests, and can be under half the real one."]}, "run_times": {"this_property": ["r²SCAN+rVV10 finite-difference Γ-point phonons with their ground state (6 atoms, 169 k-points): 18 s on 16 vCPUs (AMD EPYC).", "r²SCAN DFPT permittivity and Born charges with their ground state (6 atoms, 169 k-points, 968-point k-mesh for the density and further k-points of its own for the field's response): 49 s on 16 vCPUs (AMD EPYC).", "Together these used 18 vCPU-minutes."]}}